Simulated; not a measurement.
{"formula": "Sr3TeS2", "space_group": "Immm", "property": "point defect", "of": {"defect": "interstitial S"}, "method": {"name": "HSE06 supercell at one k-point, with the atoms held where r²SCAN+rVV10 left them after a search in PBEsol, and corrected for its size", "program": "VASP 6.6.1, with our DFT code for the band gap and the permittivities, and pydefect 0.10.1 for the correction"}, "notes": ["Charges from +2 to −2 were calculated, in a supercell of 48 atoms whose images lie 10.8 Å apart. There, at one mean-value k-point, away from Γ, VASP relaxed 16 defect structures with PBEsol, and then, with r²SCAN+rVV10, the best at each charge that the defect held. A relaxation stops, often at its first step in the second functional, once it is predicted to gain under 4 meV more in the first or 8 meV in the second, and that gain is counted. One that runs out of steps may have up to 50 meV left. The size correction (after Kumagai and Oba) uses a static permittivity of 10.6 to 14.2 by axis.", "Only its likeliest places were calculated, so a lower one may have been missed. Only the nearest neighbours are listed, so longer bonds may be left out.", "The remaining notes are on the crystal's structure and ground state.", "The gap in r²SCAN+rVV10 is typically 20 to 30% too narrow, by our tests.", "With spin–orbit coupling a gap in r²SCAN+rVV10 is usually too narrow, so it needn't be nearer the real one than the gap without."], "caution": "Some of these results are doubtful; see the notes after them.", "values": {"host_band_gap_eV": 2.65, "stable_charges": [0, -2], "transition_levels": [{"charges": "0/-2", "above_valence_band_eV": 2.31, "below_conduction_band_eV": 0.33}]}, "structure": {"cell": {"a": 4.384, "b": 6.296, "c": 13.246}, "sites": [["Sr", "2a", 0, 0, 0], ["Sr", "4i", 0, 0, 0.3176], ["Te", "2d", 0.5, 0, 0.5], ["S", "4j", 0.5, 0, 0.165]], "relaxed_in": "r²SCAN+rVV10", "starting_structure": "a calculated one from the Alexandria database"}, "ground_state": {"method": "r²SCAN+rVV10", "program": "our DFT code", "energy_above_hull_meV_per_atom": 55, "magnetic_order": "none"}, "notes_on_the_results": {"notes": ["VASP then ran HSE06 on six of the defect's structures and on the perfect cell, with the atoms held. Those are the states that were stable in r²SCAN or might become so, and the hybrid hasn't tested any other charge. The valence-band top is the perfect cell's highest level, moved by r²SCAN's step from its k-point to the true top, and the gap of 2.6 eV is HSE06's by our DFT code. These values leave out spin–orbit coupling, which narrows the ground state's gap by 0.10 eV.", "As the Fermi level rises through the gap, the defect's charge goes from 0 to −2. (0/−2) lies 2.31 eV above the valence-band top and 0.33 eV below the conduction-band bottom. It takes more than one electron at once (negative U), and there the charge −1 lies 0.46 eV higher. No positive state was found to be stable in the gap (though the crossing (+1/0) lies only 0.26 eV inside the valence band).", "Counting from the valence-band top, the study from r²SCAN+rVV10's energies, in the same gap, has (0/−2) at 2.24 eV.", "At a charge of −2, it has 4 Sr at 2.65 to 2.72 Å and 3 S at 3.18 to 3.22 Å. At a charge of 0, it has 1 S at 2.09 Å, and one S atom has moved 0.9 Å away from it.", "HSE06 often makes so wide a gap too narrow, by a few tenths of an eV or, in the widest, by over 2 eV, so levels may lie further from one edge or both than is given, and one just inside the true gap may be missed."], "on_the_method": {"known_error": "This sort of defect wasn't checked systematically, but donors' levels deeper than 0.1 eV were 0.3 eV from measured ones on average, and anion vacancies' 0.5 eV."}}, "run_times": {"this_property": ["Our DFT code, r²SCAN single point, 2 runs (6 atoms): 6 s (48 k-points) and 10 s (192 k-points) on 4 vCPUs (AMD EPYC).", "Our DFT code, r²SCAN single point with band energies, 3 runs (6 atoms): from 8 s (48 k-points, bands at 24 k-points) to 13 s (48 k-points, bands at 78 k-points) on 4 vCPUs, summing to 31 s.", "Our DFT code, HSE06 single point with band energies (6 atoms, 48 k-points, bands at 2 k-points): 45 s on 16 vCPUs (Intel Xeon).", "Our DFT code, r²SCAN DFPT Γ-point phonons, permittivity and Born charges with their ground state (6 atoms, 72 k-points, further k-points of its own for the field's response): 37 s on 16 vCPUs (Intel Xeon).", "pydefect, finite-size charge corrections, 27 runs: 1 to 3 s each on 4 vCPUs, summing to 58 s.", "Its runs, timed or not, include those on the perfect crystal, and the semilocal search for the defect's structures."]}}